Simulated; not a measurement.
{"formula": "AgCu4(PO4)3", "space_group": "C2/c", "property": "Bader charges", "method": {"name": "r²SCAN+U (U = 3 eV on Cu), with Bader's analysis of the density", "program": "our DFT code", "known_error": "In our tests on over 100 crystals, our DFT code's and VASP's mean charges of an element differed by 0.01 e in the median, and by about 0.3 e at most, in perchlorates, where our DFT code's match a calculation with all the electrons."}, "notes": ["Sites are numbered by element in the order of the structure's list, and are given only where an element's atoms differ by 0.05 e or more.", "A Bader charge is not an oxidation state: in a salt it's usually smaller, and in an alloy it also counts how the atoms share the space.", "Our own script averages the atoms' charges, and gives any maximum of the density on a bond between two like atoms of a non-metal or metalloid to those atoms.", "The remaining notes are on the crystal's structure and ground state.", "In our tests on ten oxides and oxychlorides of divalent Cu, the gap in r²SCAN with a U missed measured ones by 0.4 eV on average, and was from 1.0 too narrow to 0.4 too wide.", "r²SCAN+U can choose the wrong magnetic order, or give one to a crystal that really has none.", "Where Cu is beyond divalent, the gap and the moments can be false: r²SCAN with a U gave both to LaCuO₃, whose films are paramagnetic metals (Wang et al., arXiv:2504.07369, 2025)."], "structure": {"cell": {"a": 12.029, "b": 12.098, "c": 7.126, "beta": 119.53}, "sites": [["Ag", "4e", 0, 0.0168, 0.25], ["Cu", "4e", 0, 0.4948, 0.25], ["Cu", "4e", 0, 0.7376, 0.25], ["Cu", "8f", 0.2244, 0.162, 0.6502], ["P", "4e", 0, 0.279, 0.25], ["P", "8f", 0.2324, 0.1138, 0.1164], ["O", "8f", 0.0462, 0.2089, 0.4521], ["O", "8f", 0.098, 0.3677, 0.2559], ["O", "8f", 0.1246, 0.3891, 0.8368], ["O", "8f", 0.1486, 0.1619, 0.8877], ["O", "8f", 0.1852, 0.0035, 0.6185], ["O", "8f", 0.2277, 0.1835, 0.2904]], "relaxed_in": "r²SCAN+U (U = 3 eV on Cu)", "starting_structure": "a guess, made by putting other elements into another crystal's structure, and relaxing or resizing it with learned potentials"}, "values": {"mean_charges_e": {"Ag": 0.75, "Cu": 1.32, "P": 3.87, "O": -1.47}, "charges_of_unlike_sites_e": {"Cu1": 1.22, "Cu2": 1.34, "Cu3": 1.35, "O1": -1.5, "O2": -1.41, "O3": -1.44, "O4": -1.49, "O5": -1.48, "O6": -1.49}, "mean_basin_volumes_Å3": {"Ag": 18.1, "Cu": 10.3, "P": 2.8, "O": 13.2}}, "ground_state": {"method": "r²SCAN+U", "program": "our DFT code", "energy_above_hull_meV_per_atom": 12, "magnetic_order": "antiferromagnetic"}, "run_times": {"this_property": ["Our DFT code, r²SCAN+U single point with Bader charges (80 atoms, 48 k-points, spin-polarised): 4.1 min on 16 vCPUs (AMD EPYC)."]}}